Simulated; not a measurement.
{"formula": "Au2P2S6", "space_group": "C2/m", "property": "optical response and colour of a metal", "method": {"name": "r²SCAN+rVV10", "program": "dft", "known_error": "In our tests on 21 metals, its reflectance near 633 nm missed the measured one by 4 percentage points in the median, but by 19 to 28 in copper, TiN and AuAl₂, and in an earlier test by 38 in VN."}, "notes": ["The spectrum is that of independent particles, without local fields or spin–orbit coupling. The free electrons' damping isn't calculated, but taken as 0.1 eV. The transitions between bands are smeared by 0.1 eV, and their lifetimes, which would smooth peaks and dips, are left out.", "A reflectance is a flat surface's at normal incidence, and the colour is that of its mirror reflection in daylight. They and ε are means over polarisations. The film is free-standing and has that mean ε, and the sunlight is AM1.5G. The sphere is far smaller than the wavelength, and a value for a range is a mean over photon energy. The dip is the lowest clear local minimum from 390 to 750 nm, and its place is only rough.", "r²SCAN+rVV10 puts the filled d bands of Au too high, so any transitions from them begin too low, in a true metal by some tenths of an eV. Local fields would change ε most for light polarised perpendicular to its layers."], "caution": "Some of these results are doubtful; see the notes after them.", "structure": {"cell": {"a": 6.427, "b": 10.285, "c": 7.199, "beta": 114.42}, "sites": [["Au", "4g", 0, 0.1827, 0], ["P", "4i", 0.4599, 0, 0.8314], ["S", "4i", 0.2375, 0, 0.2117], ["S", "8j", 0.2155, 0.3366, 0.2775]], "relaxed_in": "r²SCAN+rVV10", "starting_structure": "a calculated one from the Open Quantum Materials Database"}, "values": {"unscreened_plasma_energy_of_free_electrons_eV": null, "polarisation_of_plasmon_and_onset": "none, as they are those of the mean ε", "lowest_plasmon_eV": null, "interband_onset_eV": null, "reflectance_percent": {"450 nm": 20, "550 nm": 22, "633 nm": 22, "650 nm": 23}, "permittivity_at_633_nm": {"ε1": 5.6, "ε2": 2.7}, "dip_in_reflectance": {"wavelength_nm": 460, "reflectance_percent": 20}, "interband_ε2": {"0.5 eV": 33, "0.75 eV": 19, "1 eV": 3.6, "1.25 eV": 2.4, "1.5 eV": 2.8, "2 eV": 2.6, "3 eV": 3.3, "5 eV": 7.6}, "colour_CIELAB": {"L*": 54, "a*": -2, "b*": 1, "C*": 2}, "sunlight_absorbed_by_an_opaque_piece_percent": 69, "daylight_through_a_10_nm_film_percent": 70, "width_of_hyperbolic_range_eV": 0.72, "absorption_of_a_small_sphere_in_water_um2_per_um3": {"400 to 700 nm": 8.2, "700 to 1350 nm": 8.7}, "mean_interband_ε2_from_800_to_2500_nm": 11}, "ground_state": {"method": "r²SCAN+rVV10", "program": "dft", "energy_above_hull_meV_per_atom": 38, "magnetic_order": "none"}, "notes_on_the_results": {"notes": ["In this method it is a semimetal, whose few free carriers depend on how the Fermi level is smeared. Their plasma energy comes out about 0.8 eV (1.3 along b, 0.4 at 9° from a and 0.3 nearly perpendicular to the ab plane), which is too rough to count as a value, and the plasmon gets none either.", "Up to 8 eV, the mean ε₂ of the transitions between bands has local peaks of 3.5 at 2.5 eV, 7.9 at 4.5 eV and 8.3 at 6.0 eV. It is already over 1 at 0.3 eV, the lowest energy that is looked at, so no onset is given.", "At 633 nm, depending on the polarisation, the reflectance runs from 19 to 27%, a contrast of 9 points by the unrounded values.", "Between 0.5 and 5 eV, a small sphere of it in water absorbs with its most prominent peak at 1.44 eV, where its cross-section for each volume is 27 μm² per μm³ and ε is −3.9 + 2.0i for the polarisation that absorbs most. By 5 eV that cross-section has risen further, to 33. The sphere's plasmon needs ε₁ near −3.5 and a small ε₂.", "From 0.77 eV to 1.49 eV the crystal is hyperbolic: ε₁ is negative for one polarisation and positive for another, and in both larger in size than ε₂. The loss matters least at 1.24 eV, where ε is −11 + 2.8i along b and 6.9 + 1.3i at 10° from c. Its lower end is set by the negative ε₁, and just beyond it ε is −48 + 49i along b. Its upper end is set by the negative ε₁, and just beyond it ε is −2.4 + 2.5i along b.", "The remaining notes are on the crystal's structure and ground state.", "The ground state's bands, in r²SCAN+rVV10, touch or overlap only slightly, and that functional can close a real gap."]}, "run_times": {"this_property": ["r²SCAN+rVV10 single point with independent-particle optics (10 atoms, 294 k-points, 104 bands, k·p interpolation between the k-points): 31 s on 16 vCPUs (AMD EPYC)."]}}